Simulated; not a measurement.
{"formula": "K2Se", "space_group": "Fm-3m", "property": "phonon spectrum", "method": {"name": "harmonic phonons by finite displacements in r²SCAN+rVV10", "program": "The DFT code for the forces and phonopy 4.13 for the interpolation, with our own scripts for the force constants and sums", "known_error": "In our tests of r²SCAN on insulators without moments, the highest optical frequency at Γ, without any longitudinal shift, was typically 1.3% from the measured one (91 crystals) and the entropy at 298 K 1.2% (62), with nine in ten within about 6 and 4%, but one soft polar mode was 30% too low."}, "notes": ["The force constants are from frozen waves at 8 distinct wavevectors, on a superlattice that is at least 21 Å across.", "The LO–TO splitting is from Born charges and ε∞ found by perturbation theory with r²SCAN.", "The optical frequencies at Γ are without the shift of the longitudinal modes.", "The sums over the modes are given whether or not the crystal survives to each temperature, and leave out anharmonicity and thermal expansion.", "An instability between the calculated wavevectors could be missed, as could a weak one to a uniform strain.", "The Debye temperature is that of a Debye spectrum with the same mean frequency, and can lie far from the usual one, which rests on the sound waves.", "The dispersion's lines are in the reciprocal axes of the conventional cell, and run from Γ up to the wave that doubles the primitive cell. A point with * is interpolated, which is least sure for the lowest branches, and can make a real mode imaginary. At ζ = 0 the longitudinal modes have their shift for that direction.", "The remaining notes are on the crystal's structure and ground state.", "The gap in r²SCAN+rVV10 is typically 20 to 30% too narrow, by our tests."], "values": {"has_imaginary_modes": false, "highest_frequency_cm-1": 173, "optical_frequencies_at_gamma_cm-1": [124, 124, 124, 130, 130, 130], "highest_longitudinal_frequency_at_gamma_cm-1": 173, "frequencies_at_zone_boundary_cm-1": {"L": [51, 51, 112, 112, 116, 120, 131, 133, 133], "X": [76, 76, 80, 87, 87, 116, 144, 144, 156]}, "dispersion_cm-1": {"(ζ, 0, 0)": {"ζ = 0": [0, 0, 0, 124, 124, 124, 130, 130, 173], "ζ = 1/4*": [20, 20, 39, 119, 119, 119, 134, 134, 171], "ζ = 1/2": [41, 41, 75, 105, 112, 112, 138, 138, 167], "ζ = 3/4*": [62, 62, 88, 99, 99, 103, 142, 142, 161], "ζ = 1": [76, 76, 80, 87, 87, 116, 144, 144, 156]}, "(ζ, ζ, 0)": {"ζ = 0": [0, 0, 0, 124, 124, 124, 130, 130, 173], "ζ = 1/4*": [30, 30, 53, 114, 119, 126, 131, 133, 166], "ζ = 1/2": [55, 62, 93, 101, 107, 126, 131, 136, 151], "ζ = 3/4*": [70, 80, 91, 93, 95, 116, 136, 141, 151], "ζ = 1": [76, 76, 80, 87, 87, 116, 144, 144, 156]}, "(ζ, ζ, ζ)": {"ζ = 0": [0, 0, 0, 124, 124, 124, 130, 130, 173], "ζ = 1/8*": [18, 18, 33, 121, 121, 124, 131, 131, 170], "ζ = 1/4": [34, 34, 66, 118, 118, 122, 132, 132, 161], "ζ = 3/8*": [46, 46, 96, 114, 114, 120, 133, 133, 147], "ζ = 1/2": [51, 51, 112, 112, 116, 120, 131, 133, 133]}}, "density_of_states": {"bin_width_cm-1": 10, "percent_of_modes": [0, 0, 1, 2, 3, 6, 6, 5, 6, 10, 11, 10, 9, 14, 10, 5, 2, 0]}, "mean_frequency_cm-1": 106, "mean_frequency_by_element_cm-1": {"K": 111, "Se": 96}, "debye_temperature_of_the_mean_frequency_K": 204, "widest_gap_cm-1": 0, "zero_point_energy_meV_per_atom": 19.7, "vibrational_free_energy_meV_per_atom": {"50 K": 19, "100 K": 12, "200 K": -16, "298 K": -56, "600 K": -222, "1000 K": -502}, "vibrational_entropy_J_per_K_mol_atoms": {"50 K": 6.8, "100 K": 18.5, "200 K": 33.9, "298 K": 43.5, "600 K": 60.8, "1000 K": 73.5}, "isochoric_heat_capacity_J_per_K_mol_atoms": {"50 K": 12.4, "100 K": 20.4, "200 K": 23.7, "298 K": 24.4, "600 K": 24.8, "1000 K": 24.9}, "isochoric_specific_heat_at_298_K_J_per_g_K": 0.465, "mean_on_site_force_constant_N_per_m": {"K": 31, "Se": 48}, "rms_displacement_along_one_axis_at_298_K_Å": {"K": 0.159, "Se": 0.142}, "rms_displacement_along_one_axis_at_0_K_Å": {"K": 0.066, "Se": 0.052}}, "structure": {"cell": {"a": 7.628}, "sites": [["K", "8c", 0.25, 0.25, 0.25], ["Se", "4a", 0, 0, 0]], "relaxed_in": "r²SCAN+rVV10", "starting_structure": "a measured one from the Crystallography Open Database"}, "ground_state": {"method": "r²SCAN+rVV10", "program": "dft", "energy_above_hull_meV_per_atom": 0, "magnetic_order": "none"}, "notes_on_the_results": {"notes": ["The zone's boundary is listed only where a wave doubles the cell. The softest mode there has 62% of its kinetic energy on Se and 38% on K, and moves the atoms mostly across the wavevector. Se moves furthest.", "The spectrum has no gap wider than 6 cm⁻¹."]}, "run_times": {"this_property": ["r²SCAN+rVV10 single point, 6 runs: from 8 s (3 atoms, 256 k-points) to 28 s (6 atoms, 128 k-points) on 4 vCPUs (AMD EPYC), summing to 2.1 min.", "r²SCAN+rVV10 single point, 9 runs (12 atoms, 64 k-points): 9 to 14 s each on 16 vCPUs (AMD EPYC), summing to 1.7 min.", "r²SCAN DFPT permittivity and Born charges with their ground state (3 atoms, 5×5×5 k-mesh, further k-points of its own for the field's response): 14 s on 4 vCPUs (AMD EPYC).", "phonopy, phonon spectrum and thermal properties from given force constants (3 atoms): 2 s on 4 vCPUs (AMD EPYC).", "phonopy, phonon density of states from given force constants (3 atoms): 2 s on 4 vCPUs (AMD EPYC).", "phonopy, phonon dispersion from given force constants (3 atoms): 2 s on 4 vCPUs (AMD EPYC).", "Together these used 38 vCPU-minutes."]}}